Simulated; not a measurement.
{"formula": "TlCrBr2F", "space_group": "P4/mmm", "property": "magnetic ground state among collinear orders", "method": {"name": "r²SCAN+U+rVV10 (U = 1 eV on Cr)", "program": "dft", "known_error": "On oxides and halides with a U in our tests, it told rightly whether a magnet has a net moment or is an antiferromagnet in 158 of 184, missed measured ordered moments by 0.3 μB on average, and gave an order to 10 of 11 that really have none. Its competing phases and elements may have used any of our builds. Put on one zero, their energies agreed within 0.13 meV per atom in nine of ten, but about one magnetic run in fifty ended in another state."}, "notes": ["The moments are spins alone, and a site's is that within a sphere whose radius is about 0.4 of its atom's shortest bond.", "The values with spin–orbit coupling rest on a further run, with no atom moved and the spins started along c. All the others leave it out."], "caution": "Some of these results are doubtful; see the notes after them.", "values": {"magnetic_order": "antiferromagnetic", "kind_of_order_is_decided_in_this_method": true, "net_moment_μB_per_formula_unit": 0.0, "site_moments_μB": {"Cr": [3.06, -3.06]}, "with_spin_orbit": {"sizes_of_spin_moments_μB": {"Cr": 3.06}}, "without_it_on_the_same_k_points": {"sizes_of_spin_moments_μB": {"Cr": 3.06}}, "list_of_orders": [{"order": "the ground state's order (spins opposed in all of the Cr–Cr pairs at 3.92 Å and none at 5.47 Å)", "energy_meV_per_magnetic_atom": -18.6}, {"order": "spins opposed in all of the Cr–Cr pairs at 3.92 Å and half at 5.47 Å", "energy_meV_per_magnetic_atom": -10.9}, {"order": "parallel spins", "energy_meV_per_magnetic_atom": 0}, {"order": "spins opposed in all of the Cr–Cr pairs at 3.92 Å and all at 5.47 Å", "energy_meV_per_magnetic_atom": 4.1}]}, "structure": {"cell": {"a": 5.475, "c": 3.914}, "sites": [["Tl", "1a", 0, 0, 0], ["Cr", "1d", 0.5, 0.5, 0.5], ["Br", "2e", 0, 0.5, 0.5], ["F", "1c", 0.5, 0.5, 0]], "relaxed_in": "r²SCAN+U+rVV10 (U = 1 eV on Cr)", "starting_structure": "a calculated one from the Alexandria database"}, "ground_state": {"method": "r²SCAN+U+rVV10", "program": "dft", "energy_above_hull_meV_per_atom": 10}, "notes_on_the_results": {"notes": ["By their coarse meshes of k-points, the list's energies can be several meV off.", "The lowest calculated mixture of competing phases rests on the fitted energy of Cr, with which that metal's compounds are usually off by 0.1 eV for each of its atoms, and seldom by over 0.3. Alloys and other metal-rich compounds of Cr are left out in r²SCAN+U+rVV10, and one of them might lower the mixture.", "Spins are opposed in all of the Cr–Cr pairs at 3.91 Å and in none at 5.47 Å. The spins form alternating (001) layers, 3.9 Å apart. The pairs that Br or F bridges at over 140° are Cr–F–Cr at 3.91 Å (180°), all opposed; and Cr–Br–Cr at 5.47 Å (180°), all parallel.", "This is the lowest state found from six collinear starts. The list's distances and energies, per Cr, are from rougher runs with fewer k-points, on the structure relaxed from parallel spins. With the two compared states relaxed and with the full k-points, this state lies 16.5 meV per Cr below parallel spins. The list leaves out further states, from +7.6 up.", "The Cr ions lie on a symmetry axis and, by a rough count from the net moment, may have their d level partly filled, and no run started from a Jahn–Teller distortion that alternates from ion to ion. So r²SCAN+U+rVV10 could have missed a gap that needs such a distortion, or an order of the orbitals or charges.", "The electrons with a U may settle in several states, and this is the lowest that a search found in this cell.", "The crystal comes out as a metal with its U, which suits insulators: a U favours moments, and an order of charges or orbitals that would open a gap can be missed."]}}